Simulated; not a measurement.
{"formula": "Mg3Mn4O7", "space_group": "Immm", "property": "infrared spectrum", "method": {"name": "r²SCAN+U (U = 1.7 eV on Mn), from the harmonic vibrations at Γ and the Born charges, with those charges from Berry phases, and with the electronic permittivity in HSE06", "program": "dft", "known_error": "In our tests of r²SCAN on 200 measured infrared and Raman lines of 41 crystals, half of the frequencies were within 1.6% and nine in ten within 7%, soft ones worst, but no intensity was compared with a measurement; none of those tests was on a magnet."}, "notes": ["In our tests HSE06's electronic permittivity was 5% below the measured one in MnO, and 7 to 25% below PBEsol+U's in four oxides.", "By symmetry, the optical modes are 6Ag + 6B2g + 6B3g, seen in Raman spectra alone; and 7B1u + 7B2u + 7B3u, seen in infrared spectra alone.", "Only a few kinds of bond are examined in naming a mode's motion, so it may also stretch others.", "The magnetic order has less symmetry than the atoms, and the modes are averaged over its domains, so any splitting that it causes is left out.", "The lines are at their harmonic, transverse frequencies. Stability away from Γ wasn't calculated. Intensities are areas, averaged over directions and for a mole of the formula as it's written. A relative one has the largest as 100, and is null where symmetry forbids the line. Brackets give the direction of the field that is absorbed. Only the main shares of the kinetic energy are given.", "The remaining notes are on the crystal's structure and ground state.", "In our tests on oxides of divalent Mn or Ni, the gap in r²SCAN with a U was mostly too narrow, by up to 1.8 eV.", "r²SCAN+U can choose the wrong magnetic order, or give one to a crystal that really has none."], "caution": "Some of these results are doubtful; see the notes after them.", "structure": {"cell": {"a": 3.059, "b": 4.356, "c": 21.646}, "sites": [["Mg", "2a", 0, 0, 0], ["Mg", "4i", 0, 0, 0.1412], ["Mn", "4i", 0, 0, 0.2851], ["Mn", "4i", 0, 0, 0.4286], ["O", "2d", 0.5, 0, 0.5], ["O", "4j", 0.5, 0, 0.0703], ["O", "4j", 0.5, 0, 0.2085], ["O", "4j", 0.5, 0, 0.3565]], "relaxed_in": "r²SCAN+U (U = 1.7 eV on Mn)", "starting_structure": "a calculated one from the Materials Project"}, "values": {"infrared_active_lines": 21, "strongest_line_cm-1": 317, "its_intensity_km_per_mol": 2174, "total_intensity_km_per_mol": 9201, "highest_polar_longitudinal_frequency_cm-1": 625, "lines": [{"frequency_cm-1": 111, "symmetry": "B2g", "relative_intensity": null, "raman_active": true, "kinetic_energy": "Mn 62%, O 20%, Mg 18%"}, {"frequency_cm-1": 113, "symmetry": "B3u (∥ a)", "relative_intensity": 0, "raman_active": false, "kinetic_energy": "Mn 77%"}, {"frequency_cm-1": 132, "symmetry": "B2u (∥ b)", "relative_intensity": 0, "raman_active": false, "kinetic_energy": "Mn 77%"}, {"frequency_cm-1": 136, "symmetry": "B3g", "relative_intensity": null, "raman_active": true, "kinetic_energy": "Mn 62%, Mg 20%, O 18%"}, {"frequency_cm-1": 159, "symmetry": "B2g", "relative_intensity": null, "raman_active": true, "kinetic_energy": "Mn 99%"}, {"frequency_cm-1": 190, "symmetry": "Ag", "relative_intensity": null, "raman_active": true, "kinetic_energy": "Mn 91%"}, {"frequency_cm-1": 202, "symmetry": "B3u (∥ a)", "relative_intensity": 7, "raman_active": false, "kinetic_energy": "Mg 48%, O 28%, Mn 24%"}, {"frequency_cm-1": 205, "symmetry": "B3g", "relative_intensity": null, "raman_active": true, "kinetic_energy": "Mn 92%"}, {"frequency_cm-1": 205, "symmetry": "B2g", "relative_intensity": null, "raman_active": true, "kinetic_energy": "Mg 41%, Mn 33%, O 26%"}, {"frequency_cm-1": 210, "symmetry": "B1u (∥ c)", "relative_intensity": 0, "raman_active": false, "kinetic_energy": "Mn 80%, O 15%"}, {"frequency_cm-1": 211, "symmetry": "B3u (∥ a)", "relative_intensity": 3, "raman_active": false, "kinetic_energy": "Mg 45%, Mn 34%, O 21%"}, {"frequency_cm-1": 238, "symmetry": "B1u (∥ c)", "relative_intensity": 28, "raman_active": false, "kinetic_energy": "Mn 40%, O 35%, Mg 24%"}, {"frequency_cm-1": 253, "symmetry": "Ag", "relative_intensity": null, "raman_active": true, "kinetic_energy": "Mn 61%, Mg 22%, O 16%"}, {"frequency_cm-1": 276, "symmetry": "B2u (∥ b)", "relative_intensity": 70, "raman_active": false, "kinetic_energy": "O 51%, Mn 26%, Mg 22%"}, {"frequency_cm-1": 279, "symmetry": "B2g", "relative_intensity": null, "raman_active": true, "kinetic_energy": "O 96%", "motion": "stretches Mg–O"}, {"frequency_cm-1": 282, "symmetry": "B2u (∥ b)", "relative_intensity": 34, "raman_active": false, "kinetic_energy": "Mg 63%, O 24%", "motion": "stretches Mg–O"}, {"frequency_cm-1": 294, "symmetry": "B3u (∥ a)", "relative_intensity": 3, "raman_active": false, "kinetic_energy": "O 68%, Mg 31%", "motion": "stretches Mg–O"}, {"frequency_cm-1": 299, "symmetry": "B3g", "relative_intensity": null, "raman_active": true, "kinetic_energy": "O 51%, Mn 36%"}, {"frequency_cm-1": 302, "symmetry": "Ag", "relative_intensity": null, "raman_active": true, "kinetic_energy": "Mg 46%, Mn 37%, O 17%"}, {"frequency_cm-1": 305, "symmetry": "B3g", "relative_intensity": null, "raman_active": true, "kinetic_energy": "Mg 64%, O 32%", "motion": "stretches Mg–O"}, {"frequency_cm-1": 310, "symmetry": "B2u (∥ b)", "relative_intensity": 0, "raman_active": false, "kinetic_energy": "O 85%", "motion": "stretches Mg–O"}, {"frequency_cm-1": 314, "symmetry": "B2u (∥ b)", "relative_intensity": 15, "raman_active": false, "kinetic_energy": "Mg 75%, Mn 21%", "motion": "stretches Mg–O"}, {"frequency_cm-1": 317, "symmetry": "B1u (∥ c)", "relative_intensity": 100, "raman_active": false, "kinetic_energy": "Mg 53%, O 45%", "motion": "stretches Mg–O"}, {"frequency_cm-1": 323, "symmetry": "B3u (∥ a)", "relative_intensity": 99, "raman_active": false, "kinetic_energy": "O 53%, Mg 46%", "motion": "stretches Mg–O"}, {"frequency_cm-1": 329, "symmetry": "B2g", "relative_intensity": null, "raman_active": true, "kinetic_energy": "O 63%, Mg 37%", "motion": "stretches Mg–O"}, {"frequency_cm-1": 352, "symmetry": "B3u (∥ a)", "relative_intensity": 2, "raman_active": false, "kinetic_energy": "O 96%", "motion": "stretches Mn–O"}, {"frequency_cm-1": 372, "symmetry": "B1u (∥ c)", "relative_intensity": 7, "raman_active": false, "kinetic_energy": "Mg 75%, O 15%", "motion": "stretches Mg–O"}, {"frequency_cm-1": 378, "symmetry": "B2g", "relative_intensity": null, "raman_active": true, "kinetic_energy": "O 94%", "motion": "stretches Mn–O"}, {"frequency_cm-1": 389, "symmetry": "B3u (∥ a)", "relative_intensity": 21, "raman_active": false, "kinetic_energy": "O 93%", "motion": "stretches Mn–O"}, {"frequency_cm-1": 397, "symmetry": "Ag", "relative_intensity": null, "raman_active": true, "kinetic_energy": "O 90%", "motion": "stretches Mn–O and Mg–O"}, {"frequency_cm-1": 402, "symmetry": "B1u (∥ c)", "relative_intensity": 8, "raman_active": false, "kinetic_energy": "O 93%", "motion": "stretches Mn–O"}, {"frequency_cm-1": 413, "symmetry": "B2u (∥ b)", "relative_intensity": 3, "raman_active": false, "kinetic_energy": "O 97%", "motion": "stretches Mn–O"}, {"frequency_cm-1": 428, "symmetry": "B3g", "relative_intensity": null, "raman_active": true, "kinetic_energy": "O 95%", "motion": "stretches Mn–O"}, {"frequency_cm-1": 465, "symmetry": "B3g", "relative_intensity": null, "raman_active": true, "kinetic_energy": "O 98%", "motion": "stretches Mn–O"}, {"frequency_cm-1": 473, "symmetry": "Ag", "relative_intensity": null, "raman_active": true, "kinetic_energy": "O 97%", "motion": "stretches Mg–O"}, {"frequency_cm-1": 476, "symmetry": "B2u (∥ b)", "relative_intensity": 19, "raman_active": false, "kinetic_energy": "O 97%", "motion": "stretches Mn–O"}, {"frequency_cm-1": 496, "symmetry": "B1u (∥ c)", "relative_intensity": 1, "raman_active": false, "kinetic_energy": "O 95%", "motion": "stretches Mn–O"}, {"frequency_cm-1": 584, "symmetry": "B1u (∥ c)", "relative_intensity": 0, "raman_active": false, "kinetic_energy": "O 74%, Mg 20%", "motion": "stretches Mn–O"}, {"frequency_cm-1": 594, "symmetry": "Ag", "relative_intensity": null, "raman_active": true, "kinetic_energy": "O 71%, Mg 23%", "motion": "stretches Mn–O"}]}, "ground_state": {"method": "r²SCAN+U", "program": "dft", "energy_above_hull_meV_per_atom": 27, "magnetic_order": "antiferromagnetic"}, "notes_on_the_results": {"notes": ["The second strongest line, at 323 cm⁻¹, is 99% as strong as the strongest, so a small error could make them change places.", "The Born charges, as means over directions and each element's atoms, are 2.08 for Mg, 2.34 for Mn and −2.23 for O."]}, "run_times": {"this_property": ["r²SCAN+U finite-difference Γ-point phonons with their ground state (28 atoms, 60 k-points, spin-polarised): 8.4 min on 16 vCPUs (Intel Xeon).", "r²SCAN+U single point with Berry-phase polarisation, 23 runs (28 atoms, 6×6×6 k-mesh, spin-polarised): 38 s to 2.6 min each on 16 vCPUs, summing to 41 min.", "HSE06 single point (28 atoms, 15 k-points, spin-polarised): 16 s on 16 vCPUs (AMD EPYC).", "HSE06 DFPT permittivity and Born charges with their ground state (28 atoms, 15 k-points, spin-polarised): 9.9 min on 32 vCPUs (Intel Xeon).", "Together these used 18 vCPU-hours."]}}